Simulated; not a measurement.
{"formula": "YMo6S8", "space_group": "R-3", "property": "relaxed structure and formation energy", "method": {"name": "r²SCAN", "program": "dft", "known_error": "On compounds other than oxides and halides in our tests, it missed measured formation enthalpies by 0.06 eV per atom and volumes by 1.6% on average. Its competing phases and elements may have used any of our builds. Put on one zero, their energies agreed within 0.13 meV per atom in nine of ten, but about one magnetic run in fifty ended in another state."}, "notes": ["A learned potential took the relaxation's first steps, and DFT finished it. No distortion of lower symmetry was looked for, except any that an order of spins or orbitals brings, so the crystal may be unstable against one.", "The hull is built from a list of measured and predicted phases of these elements, in the same method. Most of those were relaxed by a learned potential and then loosely by DFT, which in a few left the potential's cell as it was.", "In our tests the cohesive energies of 22 transition metals missed by 0.4 eV per atom on average, and a compound carries its elements' errors in proportion.", "The states at the Fermi level are averaged over about 0.1 eV.", "A label such as S1 counts that element's sites, in the structure's order.", "Our list of phases has no other structure of this formula, so none was compared."], "structure": {"cell": {"a": 9.141, "c": 11.316}, "sites": [["Y", "3a", 0, 0, 0], ["Mo", "18f", 0.0177, 0.1753, 0.4023], ["S", "6c", 0, 0, 0.2382], ["S", "18f", 0.0013, 0.622, 0.7488]], "relaxed_in": "r²SCAN", "before_relaxation": {"source": "a calculated one from the Materials Project", "space_group": "R-3", "cell": {"a": 9.138, "c": 11.319}, "sites": [["Y", "3a", 0, 0, 0], ["Mo", "18f", 0.0177, 0.1756, 0.4022], ["S", "6c", 0, 0, 0.2384], ["S", "18f", 0.0017, 0.6221, 0.749]]}}, "values": {"formation_energy_eV_per_atom": -1.065, "energy_above_hull_meV_per_atom": 0, "cohesive_energy_eV_per_atom": 5.17, "band_gap_eV": 0.0, "states_at_fermi_level_per_eV_per_atom": 0.37, "unenhanced_sommerfeld_coefficient_mJ_per_K2_per_mol_of_atoms": 0.88, "density_g_per_cm3": 5.6, "volume_Å3_per_atom": 18.2, "magnetic_order": "none", "dimensions_of_bonding": 3, "is_polar": false, "nearest_neighbours_Å": {"Mo–S": 2.41, "Y–S": 2.7}, "neighbours": {"Y": "8 S (2 at 2.70 and 6 at 3.00 Å) [YS₈ cube]", "Mo": "5 S at 2.41 to 2.59 Å and 5 Mo (2 at 2.65, 2 at 2.69 and 1 at 3.21 Å)", "S1": "3 Mo at 2.41 Å and 1 Y at 2.70 Å", "S2": "4 Mo at 2.44 to 2.59 Å and 1 Y at 3.00 Å"}, "lowest_mixture_of_other_formulas": [{"formula": "MoS2", "space_group": "P6_3/mmc", "share_of_atoms": 0.65, "formation_energy_eV_per_atom": -0.977, "structure_is_from": "the Materials Project"}, {"formula": "Mo", "share_of_atoms": 0.183}, {"formula": "Y2S3", "space_group": "Ia-3", "share_of_atoms": 0.167, "formation_energy_eV_per_atom": -2.408, "structure_is_by_analogy": true}], "energy_above_that_mixture_meV_per_atom": -29}, "measured": ["Measured: band gap 0 eV (a metal, no gap)."], "notes_on_the_results": {"notes": ["Through its 8 S, Y shares edges with 6 Mo, and corners with 18 Mo. Through its 5 S, Mo shares edges with 1 Y and 5 Mo, and corners with 3 Y and 4 Mo (Mo–S–Mo 123 to 132°).", "The formation energy is relative to hcp Y (ferromagnetic in r²SCAN, unlike the real metal; the moments lower that metal by about 40 meV per Y atom), bcc Mo and orthorhombic S₈.", "The Y₂S₃ in the mixture lies 9 meV per atom below a measured form, which is in space group P2_1/m (COD 4030479).", "The relaxed crystal is itself among the listed phases, one from the Materials Project, and the Materials Project or the COD lists a sample in its space group.", "No lower state came from starting with parallel spins.", "Its Fermi level lies about 0.2 eV below a gap of about 1.1 eV, with 1 hole between them for every 15 atoms."]}, "run_times": {"relaxation_and_ground_state": ["r²SCAN single point, 5 runs (15 atoms): from 11 s (32 k-points, spin-polarised) to 33 s (432 k-points) on 4 vCPUs, summing to 87 s.", "r²SCAN relaxation (15 atoms, 128 k-points, 5 steps): 13 s on 16 vCPUs (AMD EPYC).", "r²SCAN single point with band energies (15 atoms, 196 k-points, bands at 148 k-points): 3 s on one H100 GPU.", "Together these used 9.3 vCPU-minutes and 3 s of an H100."]}}